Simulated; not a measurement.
{"formula": "LiNbO3", "space_group": "R3c", "property": "quasiparticle band gap", "method": {"name": "G₀W₀ from r²SCAN, without phonons or spin–orbit coupling, but for the values that name the coupling", "program": "dft", "known_error": "In our tests on 47 oxides of early transition metals, G₀W₀ from r²SCAN was nearly always too wide: by 0.3 eV on average against ten band gaps, and by 1.2 against 37 edges of absorption. With Ti, V or Cr that is probably partly because our basis is incomplete."}, "notes": ["For the gap with spin–orbit coupling, each band edge is moved as the coupling moves it in r²SCAN.", "Excitons absorb light below this gap: by some tens of meV in a covalent semiconductor, by up to several tenths of an eV in an oxide, and by 1 to 4 eV where molecular ions or separate groups, such as NO₂⁻ or VO₄³⁻, hold them.", "The DFT code gives the quasiparticle levels, and our own scripts extrapolate them in plane waves and k-points and interpolate them onto a denser mesh of k-points.", "Coordinates of k are in the reciprocal axes of the conventional cell."], "caution": "Some of these results are doubtful; see the notes after them.", "values": {"band_gap_eV": 5.37, "gap_type": "indirect, but nearly direct", "valence_top_at": "Γ", "conduction_bottom_at": "near k = (0.23, 0.38, 1)", "least_direct_gap_eV": 5.44, "least_direct_gap_at": "Γ", "numerical_error_eV": 0.06, "quasiparticle_weight_at_valence_top": 0.75, "quasiparticle_weight_at_conduction_bottom": 0.79, "gap_between_the_same_states_in_r²SCAN_eV": 4.01, "gap_between_the_same_states_with_bare_exchange_eV": 14.5, "band_gap_with_spin_orbit_eV": 5.33, "least_direct_gap_with_spin_orbit_eV": 5.41}, "measured": ["Measured: band gap 3.88 eV (UV absorption edge).", "Measured: band gap 3.97 eV (optical absorption edge).", "Measured: band gap 4.0 eV (trigonal).", "Measured: smallest direct gap 4.12 eV (optical absorption).", "Measured: smallest direct gap 4.3 eV (single crystal, 298 K, direct transition).", "Measured: smallest direct gap 3.9 eV (single crystal, 298 K, direct transition)."], "structure": {"cell": {"a": 5.138, "c": 13.885}, "sites": [["Li", "6a", 0, 0, 0], ["Nb", "6a", 0, 0, 0.218], ["O", "18b", 0.0448, 0.3436, 0.281]], "relaxed_in": "r²SCAN", "starting_structure": "a measured one from the Crystallography Open Database"}, "ground_state": {"method": "r²SCAN", "program": "dft", "energy_above_hull_meV_per_atom": 0, "band_gap_eV": 4.0, "magnetic_order": "none"}, "notes_on_the_results": {"notes": ["Other k-points, in another valley or along a flat band, lie so near an edge in energy that whether the gap is direct is too close to tell.", "On 64 k-points, with the screening and the empty bands cut off at 100 eV, G₀W₀'s gap is an unconverged 5.22 eV. Extrapolating the mesh, from 27 and 64 points, changes that by 0.00 eV. Extrapolating the basis, by runs with harder PAW files and cutoffs of up to 400 eV on a coarser mesh, and by a remainder that is fitted to higher cutoffs in small cells, changes it by +0.16 eV. An edge lies between the mesh's points, where the correction is interpolated. The numerical error is about ±0.06 eV, mostly from the basis."]}, "run_times": {"this_property": ["G₀W₀@r²SCAN quasiparticle energies with their ground state, 5 runs (10 atoms): from 5 s (4 k-points, 274 bands, 100 eV screening cutoff) to 4.7 min (4×4×4 k-mesh, 274 bands, 100 eV screening cutoff) on 4 vCPUs (AMD EPYC), summing to 6.9 min.", "G₀W₀@r²SCAN quasiparticle energies with their ground state (10 atoms, 4 k-points, 1,956 bands, 400 eV screening cutoff): 2.0 min on 16 vCPUs (AMD EPYC).", "r²SCAN single point with band energies, 2 runs (10 atoms, 108 k-points): 4 s (bands at 4 k-points) and 9 s (bands at 12 k-points) on 4 vCPUs.", "r²SCAN+SOC single point with band energies (10 atoms, 108 k-points, with a search for the band edges): 20 s on 16 vCPUs (AMD EPYC).", "Together these used 66 vCPU-minutes."]}}